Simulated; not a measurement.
{"formula": "Sc6NiTe2", "space_group": "P-62m", "property": "orbital make-up of the electronic states", "method": {"name": "r²SCAN, with Löwdin's projections of the states", "program": "our DFT code", "known_error": "In our tests on 61 crystals, our DFT code and VASP agreed within 0.05 eV on a centre and 1 point on a share nine times in ten, but another choice of orbitals often changes a share by 10 to 60% of itself, and typically moves a centre by 0.1 eV, or by 0.3 for an early metal's d and 0.7 for a metal's p."}, "notes": ["Our DFT code projects the states on free atoms' orbitals, made orthogonal by Löwdin's method, and our own script averages over energy, so counts and shares are approximate.", "A shell's centre is the mean energy of the middle 80% of its filled states, over all its element's atoms, and its marks are the means around their 10% and 90% points. Its count includes its share of the bonds, so a formally empty shell has one too.", "Energies are from the Fermi level, and states are counted down to −12 eV, or −17 for Sc 3d, Te 5s and Te 5p. A shell may have gaps between its marks, so its centre is a mean and needn't be a level. Weight in a distant band can pull a mark far out, and the centre too.", "Densities of states are of both spins, and are converged to about 5%, except beside narrow peaks and in dips. Those at the Fermi level are averaged over about 0.1 eV, so beside a steep edge they take in its tail.", "The rest of the states lies in shells that aren't named, such as most elements' outer s, or in no orbital, as between the atoms. Most metals' empty p shells aren't projected on, so their neighbours' counts and shares take in part of that weight.", "The d shell of Sc is wide enough to take in part of the neighbours' states, so its weight in the filled states and at the Fermi level can be too high.", "These states are calculated without spin–orbit coupling, which would split Te 5p."], "caution": "The crystal's structure or ground state is in some doubt; see the notes after the results.", "structure": {"cell": {"a": 7.749, "c": 3.747}, "sites": [["Sc", "3f", 0.3918, 0, 0], ["Sc", "3g", 0.7632, 0, 0.5], ["Ni", "1a", 0, 0, 0], ["Te", "2d", "1/3", "2/3", 0.5]], "relaxed_in": "r²SCAN", "starting_structure": "a calculated one from the Materials Project"}, "values": {"filled_shells": {"Sc 3d": {"electrons_per_atom": 2.0, "centre_eV": -1.43, "lower_mark_eV": -4.7, "upper_mark_eV": -0.1}, "Ni 3d": {"electrons_per_atom": 8.8, "centre_eV": -2.29, "lower_mark_eV": -2.6, "upper_mark_eV": -1.6}, "Te 5s": {"electrons_per_atom": 1.7, "centre_eV": -12.78, "lower_mark_eV": -13.2, "upper_mark_eV": -11.1}, "Te 5p": {"electrons_per_atom": 4.6, "centre_eV": -4.61, "lower_mark_eV": -5.8, "upper_mark_eV": -2.6}}, "states_at_the_fermi_level_per_eV_per_atom": 1.08, "mean_states_per_eV_per_atom_in_ranges_from_the_fermi_level": {"−1.5 to 0 eV": 0.79, "−0.3 to 0 eV": 1.17, "0 to 0.3 eV": 0.96, "0 to 1.5 eV": 0.95}, "shares_at_the_fermi_level_percent": {"Sc 3d": 80, "Ni 3d": 6, "Te 5p": 1, "the rest": 13}, "states_at_the_fermi_level_per_eV_per_atom_of_its_element": {"Sc 3d": 1.29, "Ni 3d": 0.62, "Te 5s": 0.005, "Te 5p": 0.055}}, "ground_state": {"method": "r²SCAN", "program": "our DFT code", "energy_above_hull_meV_per_atom": 0, "magnetic_order": "ferromagnetic", "kind_of_order_is_decided_in_this_method": false}, "notes_on_the_results": {"notes": ["Within 1.5 eV of the Fermi level the density of states, per eV and atom and averaged over about 0.1 eV, is highest (1.35) at +1.45 eV. Within 1.5 eV of the Fermi level it is lowest (0.44) at −1.35 eV.", "The remaining notes are on the crystal's structure and ground state.", "The magnetic order is undecided, since the lowest states are too close to rank with confidence. DFT often gives a metal weak moments that the real one lacks, so this one's may not be real."]}, "run_times": {"this_property": ["Our DFT code, r²SCAN single point with density of states, 2 runs (9 atoms, 1,800-point k-mesh for the density of states, spin-polarised): 41 s (360 k-points) and 2.0 min (896 k-points) on 16 vCPUs."]}}